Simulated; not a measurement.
{"formula": "YAl3N4", "space_group": "Cm", "property": "a dopant's or impurity's charge states, levels and formation energy", "of": {"defect": "Mn on Al's site", "site": ["Al", "2a", 0.7508, 0, 0.414]}, "series": ["Guests on Al's site in YAl3N4 (Cm)", "Mn on Al's site in different crystals"], "results": {"r²SCAN": {"method": {"name": "r²SCAN supercell at one k-point, searched from several starting structures in PBEsol, corrected for its size, and set against HSE06's band edges, with the energies of the states that are stable or nearly so from a larger supercell of 144 atoms", "program": "VASP 6.6.1 for the supercells and the alignment of the band edges, and our DFT code for the host's permittivities, gap in HSE06 and competing phases, with our own scripts for the search, the relaxations and the size correction", "known_error": "As it's run here, against 45 measured levels of 3d metals on a site (19 in Si or Ge), this method was 0.21 eV off on average, or 17% of the gap (101% at worst), and mostly too high, where guessing mid-gap is 24% off. Any that it didn't find in the gap (8) count as at its edge. That missed our pass mark, since it often mistook the change from one guest to another. As it's run here, 30 levels of 3d metals were 0.19 eV from measured ones on average, or 22% of their mean depth, and mostly too high. Any that it didn't find in the gap (1) count as at its edge. The tests of the method as it's run here weren't blind: the calculation, and our rules for which values count, were refined after results on those cases had been seen, though nothing was fitted to them. With earlier builds and no larger supercell, a blind test passed our mark on 28 levels of Ti to Cu, nearly all in tetrahedral semiconductors, whose depths were 0.18 eV from measured ones on average (21% of the mean depth), though both in gaps of over 3.5 eV were 0.8 eV too high. Formation energies were checked only for 8 interstitial 3d metals in Si, and were 0.43 eV (16%) from measured ones on average, and mostly too low.", "formation_energies": "They are VASP's, all lowered by 0.06 eV, which is our DFT code's difference from it on single points at a charge of 0, each with its own elements. That is because VASP's PAW files here are lighter. At a charge of +3 the shifted energy still lies about 0.12 eV above our DFT code's."}, "values": {"host_band_gap_in_HSE06_eV": 3.71, "stable_charges": [3, 1, 0, -1], "further_charges_may_be_stable": true, "transition_levels": [{"charges": "+3/+1", "above_valence_band_eV": 0.83, "below_conduction_band_eV": 2.88}, {"charges": "+1/0", "above_valence_band_eV": 1.32, "below_conduction_band_eV": 2.39}, {"charges": "0/-1", "above_valence_band_eV": 2.08, "below_conduction_band_eV": 1.63}], "formation_energy_with_fermi_level_at_valence_band_top_eV": {"+4": -2.27, "+3": -2.46, "+2": -1.56, "+1": -0.8, "0": 0.52, "-1": 2.6, "-2": 7.08}, "formation_energy_with_fermi_level_in_mid_gap_eV": 0.52, "growth_for_these_energies": {"favours_the_defect": "most", "chemical_potentials_from_elements_at_0_K_eV": {"Mn": -0.43, "Al": -2.23}, "in_equilibrium_with": ["the phases into which the crystal would decompose, in its place", "N₂ gas at 1000 K and 1 bar", "solid Mn₃N₂ from the Materials Project", "solid AlN from the Materials Project"]}, "unpaired_electrons": {"+3": 1, "+1": 3, "0": 4, "-1": 5}, "capture_of_a_carrier": {"charge_before": -1, "captures": "hole", "zero_phonon_line_eV": 2.08, "relaxation_energy_eV": 0.68, "mean_phonon_energy_meV": 67, "huang_rhys_factor": 10.2, "classical_barrier_to_nonradiative_capture_eV": 0.72, "emission_peak_if_radiative_eV": 1.4, "emission_width_at_300_K_eV": 0.54}}, "bader_charges": {"method": "Bader's partition of r²SCAN's density in our DFT code, on VASP's structures and spins, in units of e. They are usually much smaller than formal charges.", "by_the_cell's_charge": {"+3": {"guest": 1.66, "atom_that_it_replaces": 2.48, "nearest_neighbours": [{"element": "N", "count": 4, "mean_charge": -1.64, "in_the_perfect_crystal": -2.36}]}, "+1": {"guest": 1.56, "atom_that_it_replaces": 2.48, "nearest_neighbours": [{"element": "N", "count": 4, "mean_charge": -1.99, "in_the_perfect_crystal": -2.36}]}, "0": {"guest": 1.45, "atom_that_it_replaces": 2.48, "nearest_neighbours": [{"element": "N", "count": 4, "mean_charge": -2.13, "in_the_perfect_crystal": -2.36}]}, "−1": {"guest": 1.25, "atom_that_it_replaces": 2.48, "nearest_neighbours": [{"element": "N", "count": 4, "mean_charge": -2.23, "in_the_perfect_crystal": -2.36}]}}}, "second_code": {"method": "Our DFT code repeated the stable states in r²SCAN as single points on VASP's structures and spins, with its own PAW files and its own energies of the elements. It then searched each for a lower electronic state, with the spin free and the atoms held. The structures, the band edges, any change in a larger supercell and any hydrogen-like estimate are taken from the first calculation, so those aren't checked.", "levels_above_valence_band": {"(+3/+1)": {"VASP_eV": 0.83, "dft_eV": 0.87, "difference_as_percent_of_the_gap": 1.0}, "(+1/0)": {"VASP_eV": 1.32, "dft_eV": 1.36, "difference_as_percent_of_the_gap": 1.2}, "(0/−1)": {"VASP_eV": 2.08, "dft_eV": 2.12, "difference_as_percent_of_the_gap": 1.0}}, "formation_energy_from_the_elements_in_mid_gap": {"VASP_eV": 2.37, "dft_eV": 2.32, "difference_as_percent": -2.4}, "search_by_charge": {"+3": "It found no state more than 0.05 eV lower.", "+1": "It found no state more than 0.05 eV lower.", "0": "It found no state more than 0.05 eV lower.", "−1": "It found no state more than 0.05 eV lower."}}}, "HSE06": {"method": {"name": "HSE06 supercell at one k-point, with the atoms relaxed from where r²SCAN left them after a search in PBEsol, and also from where the other hybrid did, and corrected for its size, with r²SCAN's changes of energy in a larger supercell of 144 atoms", "program": "Our DFT code, after the semilocal runs in VASP 6.6.1, with our own scripts for the search, the relaxations and the size correction", "known_error": "As it's run here, against 45 measured levels of 3d metals on a site (19 in Si or Ge), this method was 0.18 eV off on average, or 16% of the gap (101% at worst), where guessing mid-gap is 24% off. Any that it didn't find in the gap (7) count as at its edge. That missed our pass mark, since it often mistook the change from one guest to another. As it's run here, 30 levels of 3d metals were 0.18 eV from measured ones on average, or 21% of their mean depth. Any that it didn't find in the gap (5) count as at its edge. The tests of the method as it's run here weren't blind: the calculation, and our rules for which values count, were refined after results on those cases had been seen, though nothing was fitted to them."}, "values": {"host_band_gap_eV": 3.73, "stable_charges": [3, 1, 0, -1], "transition_levels": [{"charges": "+3/+1", "above_valence_band_eV": 0.47, "below_conduction_band_eV": 3.26}, {"charges": "+1/0", "above_valence_band_eV": 0.85, "below_conduction_band_eV": 2.88}, {"charges": "0/-1", "above_valence_band_eV": 1.73, "below_conduction_band_eV": 2.0}], "capture_of_a_carrier": {"charge_before": 0, "captures": "electron", "zero_phonon_line_eV": 2.0, "relaxation_energy_eV": 0.84, "mean_phonon_energy_meV": 80, "huang_rhys_factor": 10.5, "classical_barrier_to_nonradiative_capture_eV": 0.4, "emission_peak_if_radiative_eV": 1.16, "emission_width_at_300_K_eV": 0.64}}}, "DD-RSH-CAM": {"method": {"name": "DD-RSH-CAM supercell at one k-point, with the atoms relaxed from where r²SCAN left them after a search in PBEsol, and also from where the other hybrid did, and corrected for its size, with r²SCAN's changes of energy in a larger supercell of 144 atoms", "program": "Our DFT code, after the semilocal runs in VASP 6.6.1, with our own scripts for the search, the relaxations and the size correction", "known_error": "As it's run here, against 42 measured levels of 3d metals on a site (19 in Si or Ge), this method was 0.23 eV off on average, or 19% of the gap (89% at worst), where guessing mid-gap is 24% off. Any that it didn't find in the gap (7) count as at its edge. That missed our pass mark, since it often mistook the change from one guest to another. It gave no value for 3 more. As it's run here, 27 levels of 3d metals were 0.44 eV from measured ones on average, or 51% of their mean depth. We count that as a miss. Any that it didn't find in the gap (7) count as at its edge. It gave no value for 3 more, which may be the harder ones. The tests of the method as it's run here weren't blind: the calculation, and our rules for which values count, were refined after results on those cases had been seen, though nothing was fitted to them."}, "values": {"host_band_gap_eV": 4.26, "stable_charges": [3, 1, 0, -1], "transition_levels": [{"charges": "+3/+1", "above_valence_band_eV": 0.7, "below_conduction_band_eV": 3.56}, {"charges": "+1/0", "above_valence_band_eV": 0.84, "below_conduction_band_eV": 3.42}, {"charges": "0/-1", "above_valence_band_eV": 1.71, "below_conduction_band_eV": 2.55}], "capture_of_a_carrier": {"charge_before": 0, "captures": "electron", "zero_phonon_line_eV": 2.55, "relaxation_energy_eV": 0.81, "mean_phonon_energy_meV": 80, "huang_rhys_factor": 10.1, "classical_barrier_to_nonradiative_capture_eV": 0.93, "emission_peak_if_radiative_eV": 1.74, "emission_width_at_300_K_eV": 0.63}}}}, "formation_energy_from_the_elements_in_mid_gap": {"about": "The guest comes from its element at 0 K, and any atom that it replaces returns to its own, so no compound limits their chemical potentials. The Fermi level is in the middle of HSE06's gap, and each method has its own lowest charge there. The elements have r²SCAN's structures and magnetic orders in each method, but for weak moments and moves worth under 0.05 eV, and any change that r²SCAN found in a larger supercell is added in each. Unless it's noted otherwise, the r²SCAN and rev-vdW-DF2 values are VASP's, shifted by our DFT code's difference from it on single points in r²SCAN. The HSE06 value comes from the same code and supercells as its levels, with no dispersion forces. The rev-vdW-DF2 value comes from single points in VASP on r²SCAN's structures and spins, at each charge within 0.5 eV of the lowest in r²SCAN. HSE06's and rev-vdW-DF2's formation energies haven't been checked against measurements. The charge in mid-gap is 0 in r²SCAN, −1 in HSE06, 0 in rev-vdW-DF2. HSE06's value rests on elemental Mn, and a hybrid is poorly suited to a magnetic metal.", "r²SCAN": {"program": "VASP, shifted towards our DFT code", "charge": 0, "energy_eV": 2.32}, "HSE06": {"program": "our DFT code", "charge": -1, "energy_eV": 1.94, "by_charge_with_fermi_level_at_valence_band_top_eV": {"+3": 0.3, "+1": 1.23, "0": 2.08, "−1": 3.81}}, "rev-vdW-DF2": {"program": "VASP, shifted towards our DFT code", "charge": 0, "energy_eV": 2.74}, "agreement": {"on_the_sign": "they agree", "spread_eV": 0.8, "spread_as_percent_of_the_mean_size": 34}}, "explaining_quantities": {"about": "These are for the first supercell, and the charges that came out stable, except those whose energy is only an estimate. Each functional relaxes from the last one's structure, and stops once it's predicted to gain under 8 meV more (16 in r²SCAN, after its first step), so distances may be a few hundredths of an Å off its own minimum, or still the last one's. One k-point can split bonds that should be equal, by as much as 6% for a soft centre in a narrow gap, and so a splitting of that size doesn't show a real distortion. A guest's move off its site may be false too. Orbitals are Kohn–Sham ones at the supercell's one k-point, which misses the band edges, and count from that functional's own valence-band top with no correction for the cell's charge, so they aren't transition levels. The nearest atoms needn't all be bonded.", "host_band_edges_on_r²SCAN's_structure_with_the_mean_potentials_aligned": {"r²SCAN": {"valence_band_top_eV": 0.0, "conduction_band_bottom_eV": 2.99}, "HSE06": {"valence_band_top_eV": -0.67, "conduction_band_bottom_eV": 3.04}}, "host_static_permittivity_in_r²SCAN_principal_values": [9.7, 9.8, 11.6], "r²SCAN": {"moments_and_shares": "within VASP's atomic spheres", "nearest_atoms_of_the_replaced_atom_Å": {"N": [1.95, 2.0, 2.0]}, "by_charge": {"+3": {"nearest_atoms_Å": {"N": [1.74, 1.75, 1.77, 1.85]}, "guest_off_its_site_Å": 0.18, "largest_move_of_a_host_atom_Å": 1.01, "the_cell's_moment_μB": 1, "moment_on_the_guest_μB": 1.13, "highest_filled_orbital": {"eV": 0.02, "percent_on_the_guest": 25}, "lowest_empty_orbital": {"eV": 0.43, "percent_on_the_guest": 51}}, "+1": {"nearest_atoms_Å": {"N": [1.79, 1.95, 2.02, 2.02]}, "guest_off_its_site_Å": 0.07, "largest_move_of_a_host_atom_Å": 0.17, "the_cell's_moment_μB": 3, "moment_on_the_guest_μB": 2.93, "highest_filled_orbital": {"eV": 0.31, "percent_on_the_guest": 48}, "lowest_empty_orbital": {"eV": 1.08, "percent_on_the_guest": 53}}, "0": {"nearest_atoms_Å": {"N": [1.99, 2.16, 2.16]}, "guest_off_its_site_Å": 0.09, "largest_move_of_a_host_atom_Å": 0.15, "the_cell's_moment_μB": 4, "moment_on_the_guest_μB": 3.65, "highest_filled_orbital": {"eV": 0.74, "percent_on_the_guest": 46}, "lowest_empty_orbital": {"eV": 1.47, "percent_on_the_guest": 53}}, "-1": {"nearest_atoms_Å": {"N": [2.02, 2.13, 2.2, 2.2]}, "guest_off_its_site_Å": 0.04, "largest_move_of_a_host_atom_Å": 0.21, "the_cell's_moment_μB": 5, "moment_on_the_guest_μB": 4.28, "highest_filled_orbital": {"eV": 1.1, "percent_on_the_guest": 53}, "lowest_empty_orbital": {"eV": 3.74, "percent_on_the_guest": 14}}}}, "HSE06": {"moments_and_shares": "Hirshfeld's and Voronoi's, in our DFT code", "nearest_atoms_of_the_replaced_atom_Å": {"N": [1.86, 1.95, 2.0, 2.0]}, "by_charge": {"+3": {"nearest_atoms_Å": {"N": [1.72, 1.72, 1.76, 1.85]}, "guest_off_its_site_Å": 0.21, "largest_move_of_a_host_atom_Å": 1.01, "the_cell's_moment_μB": 1, "moment_on_the_guest_μB": 1.45, "highest_filled_orbital": {"eV": -0.05, "percent_on_the_guest": 3}, "lowest_empty_orbital": {"eV": 1.27, "percent_on_the_guest": 31}}, "+1": {"nearest_atoms_Å": {"N": [1.78, 1.95, 2.01, 2.01]}, "guest_off_its_site_Å": 0.06, "largest_move_of_a_host_atom_Å": 0.17, "the_cell's_moment_μB": 3, "moment_on_the_guest_μB": 3.07, "highest_filled_orbital": {"eV": 0.05, "percent_on_the_guest": 21}, "lowest_empty_orbital": {"eV": 1.87, "percent_on_the_guest": 40}}, "0": {"nearest_atoms_Å": {"N": [1.86, 1.98, 2.15, 2.15]}, "guest_off_its_site_Å": 0.08, "largest_move_of_a_host_atom_Å": 0.15, "the_cell's_moment_μB": 4, "moment_on_the_guest_μB": 3.73, "highest_filled_orbital": {"eV": 0.45, "percent_on_the_guest": 23}, "lowest_empty_orbital": {"eV": 2.39, "percent_on_the_guest": 42}}, "-1": {"nearest_atoms_Å": {"N": [2.05, 2.14, 2.2, 2.2]}, "guest_off_its_site_Å": 0.03, "largest_move_of_a_host_atom_Å": 0.21, "the_cell's_moment_μB": 5, "moment_on_the_guest_μB": 4.42, "highest_filled_orbital": {"eV": 0.86, "percent_on_the_guest": 32}, "lowest_empty_orbital": {"eV": 4.54, "percent_on_the_guest": 1}}}}, "DD-RSH-CAM": {"moments_and_shares": "Hirshfeld's and Voronoi's, in our DFT code", "nearest_atoms_of_the_replaced_atom_Å": {"N": [1.86, 1.95, 2.0, 2.0]}, "by_charge": {"+3": {"nearest_atoms_Å": {"N": [1.88, 1.95, 1.95, 2.03]}, "guest_off_its_site_Å": 0.1, "largest_move_of_a_host_atom_Å": 1.01, "the_cell's_moment_μB": 1, "moment_on_the_guest_μB": 3.79, "highest_filled_orbital": {"eV": -0.11, "percent_on_the_guest": 1}, "lowest_empty_orbital": {"eV": 1.98, "percent_on_the_guest": 8}}, "+1": {"nearest_atoms_Å": {"N": [1.88, 1.99, 2.09, 2.2]}, "guest_off_its_site_Å": 0.13, "largest_move_of_a_host_atom_Å": 0.16, "the_cell's_moment_μB": 3, "moment_on_the_guest_μB": 4.0, "highest_filled_orbital": {"eV": -0.02, "percent_on_the_guest": 7}, "lowest_empty_orbital": {"eV": 2.06, "percent_on_the_guest": 16}}, "0": {"nearest_atoms_Å": {"N": [1.9, 2.01, 2.17, 2.17]}, "guest_off_its_site_Å": 0.08, "largest_move_of_a_host_atom_Å": 0.17, "the_cell's_moment_μB": 4, "moment_on_the_guest_μB": 4.07, "highest_filled_orbital": {"eV": 0.18, "percent_on_the_guest": 11}, "lowest_empty_orbital": {"eV": 2.74, "percent_on_the_guest": 33}}, "-1": {"nearest_atoms_Å": {"N": [2.09, 2.17, 2.21, 2.21]}, "guest_off_its_site_Å": 0.05, "largest_move_of_a_host_atom_Å": 0.23, "the_cell's_moment_μB": 5, "moment_on_the_guest_μB": 4.58, "highest_filled_orbital": {"eV": 0.5, "percent_on_the_guest": 17}, "lowest_empty_orbital": {"eV": 5.15, "percent_on_the_guest": 1}}}}}, "structure": {"host": {"relaxed_in": "r²SCAN", "relaxed_by": "our DFT code", "cell": {"a": 11.845, "b": 3.271, "c": 5.736, "beta": 118.34}, "sites": [["Y", "2a", 0, 0, 0], ["Al", "2a", 0.2359, 0, 0.8852], ["Al", "2a", 0.4979, 0, 0.4855], ["Al", "2a", 0.7508, 0, 0.414], ["N", "2a", 0.053, 0, 0.6809], ["N", "2a", 0.3036, 0, 0.2896], ["N", "2a", 0.5731, 0, 0.2669], ["N", "2a", 0.7878, 0, 0.784]], "starting_structure": "an ordered model of a disordered alloy, made by putting other elements into a structure from the Materials Project or the Crystallography Open Database and relaxing it with the learned potential PET-OMat"}, "defect_in_r²SCAN": {"supercell_vectors_Å": [[0.0, -9.812, 0.0], [9.133, 0.0, 5.029], [-8.634, -4.906, 5.067]], "the_16_nearest_atoms_from_the_guest_by_charge_Å": {"+3": [["N", 0.63, -1.48, -0.67], ["N", 0.63, 1.48, -0.68], ["N", -1.68, 0.0, -0.54], ["N", -0.45, 0.0, 1.79], ["Y", -1.7, 1.65, -1.96], ["Y", -1.69, -1.66, -1.96], ["Al", -3.13, 0.0, 0.64], ["Al", -1.36, 1.68, 2.49], ["Al", -1.36, -1.68, 2.49], ["Y", 1.5, 0.0, 2.94], ["Al", 0.0, 3.32, 0.15], ["Al", 0.0, -3.32, 0.15], ["Al", 1.31, 1.61, -2.7], ["Al", 1.31, -1.61, -2.7], ["N", 3.22, -0.01, 1.63], ["N", -2.97, 1.65, 1.53]], "+1": [["N", -1.67, 0.0, -0.64], ["N", -0.67, 0.0, 1.83], ["N", 0.95, 1.62, -0.72], ["N", 0.95, -1.62, -0.73], ["N", 2.8, 0.0, 1.3], ["Y", 1.29, 0.0, 2.91], ["Al", 2.73, 1.63, 0.31], ["Al", 2.73, -1.63, 0.31], ["Y", -1.87, -1.6, -2.12], ["Al", -1.52, -1.67, 2.34], ["Al", -1.52, 1.68, 2.34], ["Y", -1.87, 1.62, -2.12], ["Al", -0.05, -3.28, -0.06], ["Al", -0.05, 3.28, -0.06], ["Al", -3.27, 0.01, 0.39], ["Al", 1.23, 1.63, -2.78]], "0": [["N", -1.71, 0.0, -0.72], ["N", -0.68, 0.0, 1.87], ["N", 0.99, -1.75, -0.79], ["N", 0.99, 1.75, -0.79], ["N", 2.77, 0.0, 1.24], ["Y", 1.3, 0.0, 2.89], ["Al", 2.7, 1.65, 0.25], ["Al", 2.7, -1.65, 0.25], ["Al", -1.52, 1.66, 2.33], ["Al", -1.52, -1.66, 2.32], ["Y", -1.86, -1.61, -2.14], ["Y", -1.86, 1.62, -2.14], ["Al", -3.25, 0.0, 0.35], ["Al", -0.02, -3.28, -0.1], ["Al", -0.02, 3.28, -0.1], ["Al", 1.24, 1.65, -2.77]], "-1": [["N", -1.86, 0.0, -0.79], ["N", -0.7, 0.0, 2.01], ["N", 1.04, -1.79, -0.75], ["N", 1.04, 1.79, -0.75], ["N", 2.85, 0.0, 1.29], ["Y", 1.31, 0.0, 2.87], ["Al", 2.71, -1.65, 0.3], ["Al", 2.71, 1.65, 0.3], ["Y", -1.84, 1.63, -2.11], ["Y", -1.85, -1.63, -2.11], ["Al", -1.51, -1.64, 2.39], ["Al", -1.51, 1.65, 2.39], ["Al", 0.0, -3.27, -0.04], ["Al", -3.26, 0.0, 0.36], ["Al", 0.0, 3.28, -0.04], ["Al", 1.25, -1.65, -2.71]]}}}, "notes": {"on all the methods": ["Charges from +4 to −2 were calculated, in a supercell of 72 atoms whose images lie 9.8 Å apart. There, at one mean-value k-point, away from Γ, VASP relaxed 207 defect structures with PBEsol, and then, with r²SCAN, the best at each charge that the defect held. A relaxation stops, often at its first step in the second functional, once it is predicted to gain under 4 meV more in the first or 8 meV in the second (16 after its first step), and that gain is counted. One that runs out of steps may have up to 50 meV left. The size correction (after Kumagai and Oba) uses a static permittivity of 9.7 to 11.6 by axis. Of the structures in PBEsol, 40 began from random distortions on the reported site, at charges of +4, +3, +2, +1, 0 and −1. Where PBEsol left other forms near the best there, the lowest few were relaxed in r²SCAN too. Last, three in PBEsol began from the best structure of a nearby charge. That stage found no clearly lower state that is counted. Each of three sites of Al had its own search through the charges. The numbers here are for the site Al3, on which the defect costs least in r²SCAN, to within 0.05 eV, at a charge of 0.", "The levels on the other sites are only for information, and are from r²SCAN's energies in the first supercell, counted from HSE06's valence-band top.", "Only the nearest neighbours are listed, so longer bonds may be left out.", "An element's sites are numbered in the order in which the structure lists them.", "Every value leaves out spin–orbit coupling, which in r²SCAN hardly changes the host's gap.", "The host was relaxed with its symmetry kept. On a coarser k-mesh that both codes took, VASP's gap with the supercell's PAW files differs from our DFT code's in HSE06 by −0.021 eV (−0.6%), and in DD-RSH-CAM by −0.032 eV (−0.8%).", "DD-RSH-CAM's share of exact exchange comes from the electronic permittivity in r²SCAN, and wasn't made self-consistent. Fitted to the screening in the random-phase approximation on r²SCAN's bands, its inverse range is 1.39 Å⁻¹.", "The search can still miss a lower structure. In 91 settled defects of a random sample, twelve further random starting structures at each charge that they held lowered the least energy at some Fermi level by over 0.1 eV in 11, in r²SCAN's first supercell. The median of those falls was 0.4 eV (17% of the gap), and the largest 1.9 eV. Counting unstable charges too, 27 of 424 states fell by over 0.1 eV. This record's values include no such further random structures.", "To scale any error here, 0.1 eV is 2.7% of this crystal's gap in HSE06. The tests and other runs of ours that the methods' notes cite mostly used earlier builds of the programs."], "on r²SCAN": ["Aligned by the mean electrostatic potential, HSE06's valence-band top lies 0.67 eV below r²SCAN's, and its conduction-band bottom 0.05 eV above r²SCAN's, whose gap is 2.99 eV with the supercell's settings. Unless it is said below, a deep level stays put while those edges move, so its depth changes by that edge's shift.", "With r²SCAN, VASP also relaxed the states that are stable or nearly so in a larger supercell, of 144 atoms whose images lie 12.4 Å apart, and corrected them likewise. That changed their energies by −0.19 eV at +4, −0.08 eV at +3, +0.01 eV at +2, +0.01 eV at +1, −0.02 eV at 0 and −0.01 eV at −1. The results include those changes, while the structures and the relaxation that follows a capture are the first cell's. Any other charge takes the change of the nearest one that was repeated. Counting from the valence-band top, the first cell alone gave (+3/+1) at 0.79 eV; (+1/0) at 1.34 eV; (0/−1) at 2.07 eV.", "The level (+3/+1) takes more than one electron at once, but there the charge +2 lies 0.07 eV higher, so near that a negative U isn't shown.", "These energies put the crystal 276 meV per atom above its competing phases of other formulas, so it is taken as level with them, which narrows the chemical potentials' range or fixes them.", "At a charge of −1 the defect can capture a hole from the valence-band top, which frees 2.08 eV. The atoms then move, by 1.4 amu^½ Å in mass-weighted distance, and give 0.68 eV to phonons, so the emission peaks at 1.40 eV. Of that relaxation, 0.19 eV is the correction for the cell's size, mostly for the ions' polarisation beyond it. The motion and its forces are only those within the cell. By the forces that set off that motion, the phonons' mean energy is 67 meV, and so the Huang–Rhys factor is 10. That makes the band 0.50 eV wide at half its height in the cold, and 0.54 eV at 300 K. The two states' parabolas cross 0.72 eV up, which is the classical barrier to capture without light. Any error in HSE06's gap passes into these energies. Stiff modes rule the phonons' mean energy, so the Huang–Rhys factor is a lower bound. This isn't the light of a transition within Mn's own d or f shells, which wasn't calculated. The hole is taken from its band's edge, though by this method it first traps itself in this crystal, by perhaps 0.18 eV, which would lower the zero-phonon line by as much. In our tests of an earlier version of this method in GaN, emission peaks were 0.15 to 0.9 eV too low, or 4 to 26% of its gap.", "Where Mn has a partly filled d or f shell, its levels are less sure, since r²SCAN misplaces such a shell.", "N₂ is taken as no richer than at 1000 K and 1 bar, and all else is at 0 K. With the Fermi level less than 0.82 eV above the valence-band top, or less than 1.11 eV below the conduction-band bottom, its energy is below zero, so it would form until it had pushed the Fermi level back. No growth is in equilibrium with so unstable a crystal. ", "The size correction reaches 2.5 eV in the first supercell, so the energy at a charge of +4 is less sure. HSE06 often makes so wide a gap too narrow, by a few tenths of an eV or, in the widest, by over 2 eV, so levels may lie further from one edge or both than is given, and one just inside the true gap may be missed. The edges' error also passes into the formation energies of charged states, and of those with a shallow or localised carrier.", "The chemical potentials rest on energies at 0 K in r²SCAN, by our DFT code, of the elements, the host and any competing phases, each relaxed within its symmetry and searched for lower magnetic states in small cells. Those phases were picked from lists of known and predicted crystals by earlier calculations and learned potentials' estimates, so one may have been missed. Unmeasured cells that seem to be only the host with a little of the guest weren't counted."], "on HSE06": ["Our DFT code then relaxed the perfect cell and nine of the defect's structures in HSE06, on the same lattice. The perfect cell's atoms moved by up to 0.01 Å, which gained 0.02 eV, and the defect's structures were given the same moves beforehand. The valence-band top and the gap of 3.73 eV are HSE06's by our DFT code for the crystal's own cell, whose atoms were relaxed likewise, but on a k-mesh and with its symmetry kept. That widened the gap by 0.02 eV.", "At each structure's end our DFT code searched for a lower electronic state, with the net spin free. The atoms were held in that search, so it can miss a state that is lower only once they have moved. For the states that count it found none more than 0.03 eV lower.", "At a charge of +3 the defect was also relaxed from the structure and spin that it has in DD-RSH-CAM, which gave no clearly lower state that it holds tightly. At a charge of +2 the defect was also relaxed from the structure and spin that it has in DD-RSH-CAM, which gave no clearly lower state that it holds tightly.", "With r²SCAN, VASP also relaxed the states that are stable or nearly so in a larger supercell, of 144 atoms whose images lie 12.4 Å apart, and corrected them likewise. That changed their energies by −0.19 eV at +4, −0.08 eV at +3, +0.01 eV at +2, +0.01 eV at +1, −0.02 eV at 0 and −0.01 eV at −1. HSE06 wasn't run in that cell, and its energies at those charges are given the same changes. Any other charge takes the change of the nearest one that was repeated.", "As the Fermi level rises through the gap, the defect's charge goes from +3 to +1, then 0, then −1. (+3/+1) lies 0.47 eV above the valence-band top and 3.26 eV below the conduction-band bottom. It takes more than one electron at once (negative U), and there the charge +2 lies 0.15 eV higher. (+1/0) lies 0.85 eV above the valence-band top and 2.88 eV below the conduction-band bottom. (0/−1) lies 1.73 eV above the valence-band top and 2.00 eV below the conduction-band bottom.", "Counting from the valence-band top, the study from r²SCAN's energies, in HSE06's gap of 3.71 eV on r²SCAN's structure, has (+3/+1) at 0.83 eV; (+1/0) at 1.32 eV; (0/−1) at 2.08 eV.", "The defect's own relaxation in HSE06 gained 0.12 eV at +4, 0.05 eV at +3, 0.02 eV at +2, 0.01 eV at +1, 0.01 eV at 0, 0.02 eV at −1 and 0.03 eV at −2.", "At a charge of 0 the defect can capture an electron from the conduction-band bottom, which frees 2.00 eV. The atoms then move, by 1.4 amu^½ Å in mass-weighted distance, and give 0.84 eV to phonons, so the emission peaks at 1.16 eV. Of that relaxation, 0.20 eV is the correction for the cell's size, mostly for the ions' polarisation beyond it. The motion and its forces are only those within the cell. By the forces that set off that motion, the phonons' mean energy is 80 meV, and so the Huang–Rhys factor is 11. That makes the band 0.61 eV wide at half its height in the cold, and 0.64 eV at 300 K. The two states' parabolas cross 0.40 eV up, which is the classical barrier to capture without light. Any error in HSE06's gap passes into these energies. Stiff modes rule the phonons' mean energy, so the Huang–Rhys factor is a lower bound. This isn't the light of a transition within Mn's own d or f shells, which wasn't calculated. This hybrid's light, as it's calculated here, wasn't checked against measurement.", "Where Mn has a partly filled d or f shell, its levels are less sure, since its starting structures and spins come from semilocal functionals, and a hybrid too can misplace such a shell.", "HSE06 often makes so wide a gap too narrow, by a few tenths of an eV or, in the widest, by over 2 eV, so levels may lie further from one edge or both than is given, and one just inside the true gap may be missed."], "on DD-RSH-CAM": ["Our DFT code then relaxed the perfect cell and nine of the defect's structures in DD-RSH-CAM, on the same lattice. The perfect cell's atoms moved by up to 0.01 Å, which gained 0.03 eV, and the defect's structures were given the same moves beforehand. The valence-band top and the gap of 4.26 eV are DD-RSH-CAM's by our DFT code for the crystal's own cell, whose atoms were relaxed likewise, but on a k-mesh and with its symmetry kept. That widened the gap by 0.04 eV. DD-RSH-CAM's share of exact exchange falls from 100% at short range to 20% at long range, which is the inverse of the crystal's electronic permittivity, and is half way between at 0.3 Å.", "At each structure's end our DFT code searched for a lower electronic state, with the net spin free. The atoms were held in that search, so it can miss a state that is lower only once they have moved. At a charge of +4 the state that counts is that search's, with opposed moments and no net spin, and lies 1.96 eV below the state with no net spin from which the search began, which is part of its gain on relaxing.", "At a charge of +3 the defect was also relaxed from the structure and spin that it has in HSE06, which gave no clearly lower state that it holds tightly. At a charge of +2 the defect was also relaxed from the structure and spin that it has in HSE06, which gave no clearly lower state that it holds tightly.", "With r²SCAN, VASP also relaxed the states that are stable or nearly so in a larger supercell, of 144 atoms whose images lie 12.4 Å apart, and corrected them likewise. That changed their energies by −0.19 eV at +4, −0.08 eV at +3, +0.01 eV at +2, +0.01 eV at +1, −0.02 eV at 0 and −0.01 eV at −1. DD-RSH-CAM wasn't run in that cell, and its energies at those charges are given the same changes. Any other charge takes the change of the nearest one that was repeated.", "As the Fermi level rises through the gap, the defect's charge goes from +3 to +1, then 0, then −1. (+3/+1) lies 0.70 eV above the valence-band top and 3.56 eV below the conduction-band bottom. It takes more than one electron at once (negative U), and there the charge +2 lies 0.36 eV higher. (+1/0) lies 0.84 eV above the valence-band top and 3.42 eV below the conduction-band bottom. (0/−1) lies 1.71 eV above the valence-band top and 2.55 eV below the conduction-band bottom.", "Counting from the valence-band top, the study from r²SCAN's energies, in HSE06's gap of 3.7 eV, has (+3/+1) at 0.83 eV; (+1/0) at 1.32 eV; (0/−1) at 2.08 eV. That puts (+3/+1) 2.88 eV, (+1/0) 2.39 eV and (0/−1) 1.63 eV below HSE06's conduction-band bottom.", "The defect's own relaxation in DD-RSH-CAM gained 2.26 eV at +4, 0.64 eV at +3, 0.38 eV at +2, 0.17 eV at +1, 0.03 eV at 0, 0.05 eV at −1 and 0.09 eV at −2.", "At a charge of 0 the defect can capture an electron from the conduction-band bottom, which frees 2.55 eV. The atoms then move, by 1.4 amu^½ Å in mass-weighted distance, and give 0.81 eV to phonons, so the emission peaks at 1.74 eV. Of that relaxation, 0.21 eV is the correction for the cell's size, mostly for the ions' polarisation beyond it. The motion and its forces are only those within the cell. By the forces that set off that motion, the phonons' mean energy is 80 meV, and so the Huang–Rhys factor is 10. That makes the band 0.60 eV wide at half its height in the cold, and 0.63 eV at 300 K. The two states' parabolas cross 0.93 eV up, which is the classical barrier to capture without light. Any error in DD-RSH-CAM's gap passes into these energies. Stiff modes rule the phonons' mean energy, so the Huang–Rhys factor is a lower bound. This isn't the light of a transition within Mn's own d or f shells, which wasn't calculated. This hybrid's light, as it's calculated here, wasn't checked against measurement.", "Where Mn has a partly filled d or f shell, its levels are less sure, since its starting structures and spins come from semilocal functionals, and a hybrid too can misplace such a shell.", "The search can miss holes that are trapped on separate anions, and the hybrid was given a further start for them only where its notes say so, on one choice of atoms. So a state with several holes may lie lower than any here, by some tenths of an eV or more, which would move or add levels on the valence band's side."]}, "run_times": ["HSE06 single point, with a search for lower states, in our DFT code, 2 runs (72 atoms): 175 to 656 s each on 8 vCPUs (AMD EPYC, Intel Xeon).", "HSE06 relaxation, with a search for lower states, in our DFT code, 10 runs (72 atoms): 117 to 3,267 s each on 8 vCPUs (AMD EPYC, Intel Xeon).", "HSE06 band edges of the host in our DFT code (8 atoms): 15 s on 16 vCPUs (AMD EPYC).", "HSE06 relaxation of the host's own cell in our DFT code (8 atoms): 34 s on 8 vCPUs (AMD EPYC).", "HSE06 band edges of the host in our DFT code (8 atoms): 35 s on 8 vCPUs (Intel Xeon).", "DD-RSH-CAM single point, with a search for lower states, in our DFT code, 2 runs (72 atoms): 261 to 279 s each on 8 vCPUs (AMD EPYC).", "DD-RSH-CAM relaxation, with a search for lower states, in our DFT code, 10 runs (72 atoms): 179 to 5,248 s each on 8 vCPUs (AMD EPYC, Intel Xeon).", "DD-RSH-CAM band edges of the host in our DFT code (8 atoms): 25 s on 16 vCPUs (AMD EPYC).", "DD-RSH-CAM relaxation of the host's own cell in our DFT code (8 atoms): 42 s on 8 vCPUs (AMD EPYC).", "DD-RSH-CAM band edges of the host in our DFT code (8 atoms): 39 s on 8 vCPUs (AMD EPYC).", "HSE06 single point of a reference in our DFT code, 2 runs (1 to 29 atoms): 12 to 1,140 s each on 8 vCPUs (AMD EPYC).", "r²SCAN single point, with a search for lower states, in our DFT code, 5 runs (72 atoms): 29 to 158 s each on 8 vCPUs (AMD EPYC, Intel Xeon).", "r²SCAN single point of a reference in our DFT code, 2 runs (1 to 29 atoms): 3 to 81 s each on 8 vCPUs (AMD EPYC)."]}